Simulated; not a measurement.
{"formula": "C16H26B2N2O8", "space_group": "P1", "property": "relaxed structure and formation energy", "method": {"name": "r²SCAN+rVV10", "program": "dft", "known_error": "On molecular and organic crystals with hydrogen in our tests, none with a Hubbard U, it put 14 formation energies 0.1 eV per atom below their measured enthalpies, and made volumes 5% too small, on average. Its competing phases and elements may have used any of our builds. Put on one zero, their energies agreed within 0.13 meV per atom in nine of ten, but about one magnetic run in fifty ended in another state."}, "notes": ["The hull is built from a list of measured and predicted phases of these elements, in the same method. Most of those were relaxed by a learned potential and then loosely by DFT, which in a few left the potential's cell as it was.", "The formation energy leaves out zero-point energy, which matters with so much hydrogen, and in our tests those of compounds rich in N–H bonds lay 0.06 to 0.19 eV per atom below their measured enthalpies.", "The cohesive energy is relative to free atoms, and not to free molecules.", "An organic compound can lie far above the hull and still keep, since its bonds change only over high barriers.", "The groups are judged by their atoms' distances, and leave out bonds to metals.", "A label such as C1 counts that element's sites, in the structure's order.", "The formation energy is relative to graphite, H₂ molecules, α-rhombohedral B, O₂ molecules and N₂ molecules.", "Our list of phases has no other structure of this formula, so none was compared.", "In a crystal of molecules, the gap in r²SCAN+rVV10 was typically 35 to 45% narrower than by G₀W₀ in our tests."], "structure": {"cell": {"a": 6.709, "b": 7.265, "c": 9.819, "alpha": 81.24, "beta": 71.98, "gamma": 82.06}, "sites": [["C", "1a", 0, 0, 0], ["C", "1a", 0.0092, 0.2706, 0.4294], ["C", "1a", 0.0443, 0.8957, 0.1214], ["C", "1a", 0.1597, 0.0687, 0.8831], ["C", "1a", 0.1795, 0.589, 0.8274], ["C", "1a", 0.1835, 0.3794, 0.3241], ["C", "1a", 0.1857, 0.727, 0.6912], ["C", "1a", 0.2229, 0.3605, 0.1644], ["C", "1a", 0.2555, 0.8639, 0.1203], ["C", "1a", 0.3716, 0.0281, 0.8785], ["C", "1a", 0.3871, 0.6982, 0.5691], ["C", "1a", 0.4159, 0.9243, 0], ["C", "1a", 0.4608, 0.3681, 0.1004], ["C", "1a", 0.5459, 0.2551, 0.2176], ["C", "1a", 0.9038, 0.5288, 0.7405], ["C", "1a", 0.9533, 0.5353, 0.8805], ["H", "1a", 0.0296, 0.6995, 0.5414], ["H", "1a", 0.1214, 0.1498, 0.7905], ["H", "1a", 0.1454, 0.5257, 0.3435], ["H", "1a", 0.1312, 0.4725, 0.1166], ["H", "1a", 0.1702, 0.8711, 0.7139], ["H", "1a", 0.178, 0.2267, 0.1516], ["H", "1a", 0.2234, 0.6546, 0.9052], ["H", "1a", 0.29, 0.4656, 0.7992], ["H", "1a", 0.2942, 0.7895, 0.2149], ["H", "1a", 0.3647, 0.211, 0.4395], ["H", "1a", 0.4382, 0.4253, 0.3881], ["H", "1a", 0.5013, 0.5125, 0.0828], ["H", "1a", 0.5237, 0.3079, -0.0014], ["H", "1a", 0.5777, 0.8912, 0.0016], ["H", "1a", 0.5388, 0.1057, 0.2194], ["H", "1a", 0.5756, 0.7343, 0.3104], ["H", "1a", 0.6297, 0.2465, 0.5519], ["H", "1a", 0.7028, 0.2807, 0.2158], ["H", "1a", 0.7379, 0.5366, 0.7472], ["H", "1a", 0.7598, 0.741, 0.4612], ["H", "1a", 0.866, 0.0902, 0.6535], ["H", "1a", 0.8472, 0.6428, 0.9413], ["H", "1a", 0.8385, 0.0269, 0.9964], ["H", "1a", 0.883, 0.8146, 0.6784], ["H", "1a", 0.938, 0.4015, 0.9485], ["H", "1a", 0.9898, 0.4083, 0.6866], ["B", "1a", 0.5522, 0.0944, 0.7417], ["B", "1a", 0.8639, 0.8147, 0.2517], ["O", "1a", 0.0609, 0.1535, 0.5247], ["O", "1a", 0.3728, 0.6556, 0.4525], ["O", "1a", 0.5025, 0.2121, 0.6324], ["O", "1a", 0.5515, 0.722, 0.5957], ["O", "1a", 0.6828, 0.7874, 0.2249], ["O", "1a", 0.7564, 0.0352, 0.7401], ["O", "1a", 0.8294, 0.3119, 0.4145], ["O", "1a", 0.8926, 0.7749, 0.385], ["N", "1a", 0.391, 0.3153, 0.354], ["N", "1a", 0.9932, 0.7013, 0.6511]], "relaxed_in": "r²SCAN+rVV10", "before_relaxation": {"source": "a measured one from the Crystallography Open Database", "space_group": "P1", "cell": {"a": 6.894, "b": 7.632, "c": 9.917, "alpha": 79.29, "beta": 71.22, "gamma": 81.68}, "sites": [["C", "1a", 0, 0, 0], ["C", "1a", 0.0038, 0.2767, 0.4395], ["C", "1a", 0.0375, 0.8963, 0.1226], ["C", "1a", 0.1585, 0.0654, 0.8833], ["C", "1a", 0.1677, 0.5902, 0.8252], ["C", "1a", 0.1759, 0.3773, 0.3313], ["C", "1a", 0.1818, 0.7279, 0.6914], ["C", "1a", 0.2286, 0.3403, 0.1781], ["C", "1a", 0.242, 0.8611, 0.121], ["C", "1a", 0.3636, 0.0237, 0.8799], ["C", "1a", 0.3771, 0.7014, 0.5677], ["C", "1a", 0.4011, 0.92, 0.0026], ["C", "1a", 0.4557, 0.3517, 0.115], ["C", "1a", 0.5343, 0.2721, 0.2397], ["C", "1a", 0.8926, 0.5519, 0.7422], ["C", "1a", 0.948, 0.5446, 0.8785], ["H", "1a", 0.0354, 0.7059, 0.5609], ["H", "1a", 0.1277, 0.1387, 0.8054], ["H", "1a", 0.137, 0.5059, 0.332], ["H", "1a", 0.1547, 0.4285, 0.1241], ["H", "1a", 0.1743, 0.8471, 0.7171], ["H", "1a", 0.1933, 0.2221, 0.177], ["H", "1a", 0.2013, 0.6395, 0.8974], ["H", "1a", 0.2612, 0.4846, 0.802], ["H", "1a", 0.2722, 0.796, 0.2021], ["H", "1a", 0.3534, 0.2509, 0.4418], ["H", "1a", 0.3984, 0.4279, 0.3898], ["H", "1a", 0.4877, 0.475, 0.0813], ["H", "1a", 0.5131, 0.2832, 0.0357], ["H", "1a", 0.5361, 0.8903, 0.0043], ["H", "1a", 0.5523, 0.1425, 0.2487], ["H", "1a", 0.5804, 0.7709, 0.2968], ["H", "1a", 0.6084, 0.2389, 0.5688], ["H", "1a", 0.6648, 0.316, 0.2282], ["H", "1a", 0.7447, 0.5665, 0.7602], ["H", "1a", 0.7744, 0.7479, 0.4508], ["H", "1a", 0.8384, 0.0939, 0.6918], ["H", "1a", 0.86, 0.6312, 0.937], ["H", "1a", 0.8653, 0.0255, 0.9969], ["H", "1a", 0.9064, 0.8089, 0.6658], ["H", "1a", 0.9363, 0.4261, 0.9348], ["H", "1a", 0.9493, 0.4452, 0.6977], ["B", "1a", 0.545, 0.0916, 0.7452], ["B", "1a", 0.8544, 0.8199, 0.2533], ["O", "1a", 0.0512, 0.171, 0.5393], ["O", "1a", 0.3609, 0.6647, 0.4542], ["O", "1a", 0.5025, 0.2092, 0.6366], ["O", "1a", 0.5364, 0.7165, 0.5943], ["O", "1a", 0.6783, 0.8093, 0.2268], ["O", "1a", 0.7422, 0.0337, 0.7449], ["O", "1a", 0.8327, 0.3086, 0.422], ["O", "1a", 0.8832, 0.7676, 0.3835], ["N", "1a", 0.3722, 0.3319, 0.3675], ["N", "1a", 0.9915, 0.7146, 0.6512]]}}, "values": {"formation_energy_eV_per_atom": -0.521, "energy_above_hull_meV_per_atom": 142, "cohesive_energy_eV_per_atom": 4.76, "band_gap_eV": 4.37, "gap_is_direct": true, "least_direct_gap_eV": 4.37, "density_g_per_cm3": 1.47, "volume_Å3_per_atom": 8.29, "magnetic_order": "none", "covalent_groups_of_non_metals_per_formula_unit": {"C6H8B2O4": 1, "C5H9NO2": 2}, "dimensions_of_bonding": 0, "is_polar": true, "nearest_neighbours_Å": {"H–O": 0.99, "H–N": 1.03, "C–H": 1.08, "C–O": 1.25, "B–O": 1.36, "C–C": 1.39}, "neighbours": {"C1, C4, C9 and C12": "1 H at 1.08 to 1.09 Å and 2 C at 1.39 to 1.40 Å (C–C–C 121°)", "C2 and C11": "2 O at 1.25 to 1.26 Å (127° apart) and 1 C at 1.52 Å", "C3 and C10": "2 C at 1.40 Å (117 to 118° apart) and 1 B at 1.57 Å", "C5, C8, C13 and C16": "2 H at 1.09 Å (108 to 109° apart) and 2 C at 1.52 to 1.54 Å (C–C–C 103 to 104°)", "C6 and C7": "1 H at 1.09 Å, 1 N at 1.50 to 1.51 Å and 2 C at 1.52 to 1.54 Å", "C14 and C15": "2 H at 1.09 Å (110° apart), 1 N at 1.50 Å and 1 C at 1.52 Å (N–C–C 102 to 103°)", "H1, H11 and H24": "1 N at 1.03 to 1.04 Å, facing 1 O at 1.80 to 1.99 Å (N–H···O 139 to 162°)", "H2, H3, H4, H5, H6, H7, H8, H9, H12, H13, H14, H15, H18, H19, H22, H23, H25 and H26": "1 C at 1.08 to 1.09 Å", "H10": "1 N at 1.03 Å, facing 1 O at 2.03 Å (N–H···O 115°)", "H16, H17, H20 and H21": "1 O at 0.99 to 1.01 Å, facing 1 O at 1.58 to 1.71 Å (O–H···O 169 to 176°)", "B1 and B2": "2 O at 1.36 to 1.37 Å (123° apart) and 1 C at 1.57 Å", "O1, O2, O4 and O7": "1 C at 1.25 to 1.26 Å", "O3, O5, O6 and O8": "1 H at 0.99 to 1.01 Å and 1 B at 1.36 to 1.37 Å", "N1 and N2": "2 H at 1.03 to 1.04 Å (107 to 108° apart) and 2 C at 1.50 to 1.51 Å (C–N–C 107 to 108°)"}, "lowest_mixture_of_other_formulas": [{"formula": "(NH4)2B4O5(OH)4·2H2O", "space_group": "P2_1", "share_of_atoms": 0.306, "formation_energy_eV_per_atom": -1.398}, {"formula": "C", "share_of_atoms": 0.25}, {"formula": "CH4", "space_group": "I-43m", "share_of_atoms": 0.232, "formation_energy_eV_per_atom": -0.258, "structure_is_from": "the Materials Project"}, {"formula": "NH3·H2O", "space_group": "Pbca", "share_of_atoms": 0.13, "formation_energy_eV_per_atom": -0.675}, {"formula": "H2O", "space_group": "R-3", "share_of_atoms": 0.083, "formation_energy_eV_per_atom": -1.067, "structure_is_from": "the Materials Project"}], "energy_above_that_mixture_meV_per_atom": 142}, "measured": ["Measured at an unlisted temperature: a = 6.894 Å, b = 7.632 Å, c = 9.917 Å, α = 79.29°, β = 71.22° and γ = 81.68° (CrystEngComm, 2015; COD 7219125). The relaxed volume is 7.4% smaller. In the measured cell, the relaxed fractional coordinates put every atom but H within 0.22 Å of its measured place, and every H within 0.46 Å. A measured place of H is often rough, above all where it was found with X-rays, which hardly see H and put it too near the atom that it is bonded to."], "notes_on_the_results": {"notes": ["DFT reaches this structure both by itself and after a learned potential has taken the relaxation's first steps. No distortion of lower symmetry was looked for, except any that an order of spins or orbitals brings, so the crystal may be unstable against one.", "Its volume ends 7% smaller than in the measured structure from which it began. The calculation leaves out thermal and zero-point expansion.", "The strongest bonds, judged by their lengths, form separate C₆H₈B₂O₄ and C₅H₉O₂N groups, and the shortest contact between those is H–O at 1.58 Å. Between atoms other than H it is O–O at 2.58 Å.", "No moments survive from a start with parallel spins.", "The band gap is direct, at the zone-boundary point k = (0, 0.5, 0.5). Here k is in the reciprocal axes of the conventional cell."]}, "run_times": {"relaxation_and_ground_state": ["The learned potential PET-MAD, first guess at the structure, which DFT may not use (54 atoms): 73 s on 4 vCPUs (AMD EPYC).", "r²SCAN+rVV10 single point, 2 runs (54 atoms, 24 k-points, spin-polarised): 19 to 25 s each on 16 vCPUs (AMD EPYC).", "r²SCAN+rVV10 relaxation, 4 runs (54 atoms): from 15 s (24 k-points, 2 steps) to 39 s (24 k-points, 13 steps) on 16 vCPUs, summing to 2.0 min.", "r²SCAN+rVV10 single point with band energies, 2 runs (54 atoms, 24 k-points): 16 s (bands at 25 k-points) and 33 s (bands at 90 k-points) on 16 vCPUs (AMD EPYC).", "Together these used 61 vCPU-minutes."]}}